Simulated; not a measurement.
{"formula": "CaPd2Ge2", "space_group": "I4/mmm", "property": "surface energy and work function", "of": {"face": "(0 0 1)", "termination": "half a plane of Ca, with Ge at 1.25 Å beneath it as cut"}, "method": {"name": "r²SCAN on a slab", "program": "dft", "known_error": "In our r²SCAN tests, work functions were 0.2 eV too low on average and up to 0.7 (37 faces of 16 crystals), and five elements' mean surface energies within 21% of measurement; compounds' are untested."}, "notes": ["The surface stress is rough: in our test on one face of a metal, it went from 0.8 to 1.9 N/m with the mesh and the thickness.", "The cut leaves half of one plane on each side, and a face that ends in a whole plane can have very different values.", "The cut breaks 21.7 Ca–Ge (3.29 Å), 21.7 Ca–Pd (3.33 Å) and 5.4 Ge–Ge (2.51 Å) bonds per nm², for the two new faces together.", "The slab is bare and stoichiometric. A learned potential (PET-OMat) chose its cut and starting positions, from which r²SCAN relaxed it. A reconstruction may have been missed, and no other thickness was tried."], "caution": "The crystal's structure or ground state is in some doubt; see the notes after the results.", "structure": {"cell": {"a": 4.294, "c": 10.165}, "sites": [["Ca", "2a", 0, 0, 0], ["Pd", "4d", 0, 0.5, 0.25], ["Ge", "4e", 0, 0, 0.3766]], "relaxed_in": "r²SCAN", "starting_structure": "a calculated one from the Materials Project", "slab": {"atoms": 30, "thickness_A": 15.2, "surface_cell": {"a": 6.07, "b": 6.07, "gamma": 90.0}}}, "values": {"surface_energy_J_per_m2": 1.09, "work_function_eV": 2.3, "tensile_surface_stress_averaged_over_directions_N_per_m": 0.2, "outer_atoms_move_out_from_slab_middle_A": {"Ca": -0.43}}, "ground_state": {"method": "r²SCAN", "program": "dft", "energy_above_hull_meV_per_atom": 0, "magnetic_order": "none"}, "notes_on_the_results": {"notes": ["Another cut of this face gives 1.07 J/m², as the mean of its two sides.", "The remaining notes are on the crystal's structure and ground state.", "Learned potentials relaxed some other structures of this formula and put them higher, and DFT didn't calculate them, so one may still be lower."]}, "run_times": {"this_property": ["The learned potential PET-OMat, first guess at the structure, which DFT may not use (5 atoms): 8 s on 4 vCPUs (AMD EPYC).", "The learned potential PET-OMat, screening and relaxations of candidate slabs, 3 runs (at most 112 atoms): from 28 s (1 face) to 3.0 min (13 faces) on 16 vCPUs, summing to 4.4 min.", "r²SCAN relaxation in a fixed cell, 5 runs (cell with vacuum): from 16 s (15 atoms, 81 k-points, 4 steps) to 59 s (40 atoms, 36 k-points, 4 steps) on 16 vCPUs (AMD EPYC), summing to 3.7 min.", "r²SCAN single point, 6 runs: from 22 s (10 atoms, 1,053 k-points) to 75 s (30 atoms, 91 k-points, cell with vacuum) on 16 vCPUs (AMD EPYC), summing to 4.9 min.", "r²SCAN single point, 4 runs: from 16 s (5 atoms, 13×13×13 k-mesh) to 61 s (5 atoms, 2,275 k-points) on 4 vCPUs (AMD EPYC), summing to 2.9 min.", "Together these used 3.7 vCPU-hours.", "These runs were for 5 cuts of its faces together."]}}